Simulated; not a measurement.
{"formula": "Rb2KPbF8", "space_group": "P2/m", "property": "band gap", "method": {"name": "HSE06, without phonons or spin–orbit coupling, but for the values that name the coupling", "program": "dft", "known_error": "We have no test on such magnets, and in our tests on 44 magnetic insulators of 3d metals HSE06 missed the measured gap by 0.7 eV on average."}, "notes": ["The least direct gap is taken within one spin.", "HSE06's band edges were sought on its k-mesh, at points where the ground state's bands lie at or near their edges, and where its own levels pointed to a narrower gap. So a place that symmetry doesn't fix is usually taken from those bands, and is only rough.", "That is with the moments along c, and is only an estimate, since a magnet's band edges may be other states in the two methods.", "Coordinates of k are in the reciprocal axes of the conventional cell.", "The remaining notes are on the crystal's structure and ground state.", "r²SCAN can choose the wrong magnetic order, or give one to a crystal that really has none."], "caution": "The crystal's structure or ground state is in some doubt; see the notes after the results.", "values": {"band_gap_eV": 4.07, "gap_type": "indirect, but nearly direct", "valence_top_at": "zone-boundary point k = (0.5, 0.5, 0)", "conduction_bottom_at": "zone-boundary point k = (0, 0, 0.5)", "least_direct_gap_eV": 4.1, "least_direct_gap_at": "near k = (0.2, 0, 0.47)", "band_gap_with_spin_orbit_eV": 4.07, "sizes_of_the_largest_moments_within_atomic_spheres_μB": {"F": 0.48}}, "structure": {"cell": {"a": 4.975, "b": 8.099, "c": 5.867, "beta": 95.9}, "sites": [["Rb", "2i", 0, 0.2569, 0], ["K", "1g", 0.5, 0, 0.5], ["Pb", "1h", 0.5, 0.5, 0.5], ["F", "2m", 0.0109, 0, 0.6686], ["F", "2n", 0.125, 0.5, 0.311], ["F", "4o", 0.4213, 0.3066, 0.7207]], "relaxed_in": "r²SCAN", "starting_structure": "a calculated one from the Alexandria database"}, "ground_state": {"method": "r²SCAN", "program": "dft", "energy_above_hull_meV_per_atom": 50, "band_gap_eV": 2.2, "band_gap_with_spin_orbit_eV": 2.2, "magnetic_order": "ferromagnetic", "kind_of_order_is_decided_in_this_method": false}, "notes_on_the_results": {"notes": ["Both edges belong to the minority spin.", "Spin–orbit coupling doesn't change the gap in r²SCAN on this structure, and so is taken not to change HSE06's.", "The remaining notes are on the crystal's structure and ground state.", "The magnetic order is undecided, since the lowest states are too close to rank with confidence."]}, "run_times": {"this_property": ["HSE06 single point with band energies (12 atoms, 45 k-points, bands at 8 k-points, spin-polarised): 23 s on 16 vCPUs (Intel Xeon)."]}}